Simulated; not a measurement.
{"formula": "Rb3Hg4F12", "space_group": "Im-3", "property": "plasma frequency and Fermi velocity", "method": {"name": "r²SCAN", "program": "The DFT code and BoltzTraP2 26.3.1", "known_error": "In our tests on 28 metals, its plasma frequencies missed the measured ones by 13% in the median and were mostly too high, most of all in the magnets Fe and FeSn, at 1.7 and 2.6 times the measured."}, "notes": ["BoltzTraP2 interpolated the bands from 45 irreducible k-points. The sums over the Fermi surface are at 300 K, without spin–orbit coupling. The plasma frequency is Drude's, unscreened. All electrons are taken to have one mean free path λ, which isn't calculated. Correlations that make electrons heavier are left out."], "caution": "The crystal's structure or ground state is in some doubt; see the notes after the results.", "values": {"plasma_frequency_eV": 1.92, "rms_fermi_velocity_1e5_m_per_s": 3.09, "resistivity_times_mean_free_path_1e-16_ohm_m2": 41.7}, "structure": {"cell": {"a": 8.934}, "sites": [["Rb", "6b", 0, 0.5, 0.5], ["Hg", "8c", 0.25, 0.25, 0.25], ["F", "24g", 0, 0.2507, 0.2758]], "relaxed_in": "r²SCAN", "starting_structure": "a calculated one from the Alexandria database"}, "ground_state": {"method": "r²SCAN", "program": "dft", "energy_above_hull_meV_per_atom": 2, "magnetic_order": "none"}, "notes_on_the_results": {"notes": ["On their own k-mesh, these sums have 0.28 states per eV and atom at the Fermi level.", "The remaining notes are on the crystal's structure and ground state.", "By the formula's charges, there are holes on its Hg or its anions, which r²SCAN may spread too far. So the real crystal may have moments or a gap, as most other salts with such holes do in our calculations."]}, "run_times": {"this_property": ["r²SCAN single point with band energies (19 atoms, 5×5×5 k-mesh, bands at 18 k-points): 34 s on 4 vCPUs (Intel Xeon).", "r²SCAN single point with band energies, 2 runs (19 atoms, 5×5×5 k-mesh): 13 s (bands at 45 k-points) and 16 s (bands at 320 k-points) on 16 vCPUs.", "BoltzTraP2, band interpolation and Boltzmann transport, 2 runs (19 atoms, 3 bands): 3 s (18 irreducible k-points) and 3 s (45 irreducible k-points) on 4 vCPUs (AMD EPYC).", "Together these used 10 vCPU-minutes."]}}